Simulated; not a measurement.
{"formula": "Sr4MnAs4", "space_group": "P4_2/nmc", "property": "magnetic moments under pressure", "method": {"name": "r²SCAN+rVV10, from cells of slightly less and more volume with the shape and atoms relaxed, at 0 K", "program": "dft", "known_error": "In our tests of r²SCAN on three strongly magnetic metals, the net moment's fall with pressure was within 12% of the measured one in two of them, but three times too small in YFe₂, and in 29 crystals whose d ln m/d ln V was 1 or more, another meta-GGA found no magnetic order in half, and typically differed by a factor of two in the rest."}, "notes": ["The remaining notes are on the crystal's structure and ground state.", "r²SCAN+rVV10 can give a metal moments that are too large, or that the real one lacks, and can choose the wrong order."], "values": {"log_moment_slope_with_log_volume": 0.66, "hydrostatic_bulk_modulus_GPa": 46.3}, "structure": {"origin_choice": 2, "cell": {"a": 8.961, "c": 6.482}, "sites": [["Sr", "8g", 0.25, 0.0205, 0.5663], ["Mn", "2a", 0.75, 0.25, 0.75], ["As", "8g", 0.25, 0.5215, 0.0522]], "relaxed_in": "r²SCAN+rVV10", "starting_structure": "a calculated one from the Alexandria database"}, "ground_state": {"method": "r²SCAN+rVV10", "program": "dft", "energy_above_hull_meV_per_atom": 79, "magnetic_order": "ferromagnetic"}, "notes_on_the_results": {"notes": ["With 2% less and more volume (steps of 0.02 in ln V), and the shape and atoms relaxed, in the same magnetic order, the pressure changes by +0.97 and −0.89 GPa, which is a bulk modulus of 46.3 GPa. Each 1% of volume changes a by 0.32% and c by 0.35%.", "The integral of the spin density's size, which is 0.52 μB per atom, changes by −1.32% when squeezed and by +1.33% when stretched, so d ln m/d ln V is 0.66. The net moment doesn't change."]}, "run_times": {"this_property": ["r²SCAN+rVV10 relaxation in a fixed cell, 5 runs (18 atoms, 160 k-points, spin-polarised): from 15 s (1 step) to 92 s (3 steps) on 16 vCPUs, summing to 5.0 min."]}}